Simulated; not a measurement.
{"series": "Selective deposition: Mo(PhEt)₂ [bis(ethylbenzene)molybdenum], after each inhibitor, on two surfaces. The first is bare TiN(100), and the second is amorphous SiO₂ with 4.1 OH per nm²", "what_changes": "the inhibitor", "about": "These values are gathered from the members' own records, and the series may have further members that aren't given here. A pair of members is compared in the methods that have both. The methods disagree on it if two put it in opposite orders, each by more than any stated margin, and it's otherwise too close to tell if one is within that margin. Signs are counted likewise. A percentage is null where the mean size is within the margin. Agreement between methods doesn't show that they're right.", "quantities": [{"quantity": "the inhibitor's binding energy on the first clean surface less that on the second, in eV, which is negative where the first binds it more strongly", "methods_and_checks": ["Plane-wave PAW DFT, on periodic slabs. Learned potentials quenched any glass and proposed the poses and paths, and r²SCAN+rVV10 refined the lowest, so it gives the structures, bond lengths and charges. The other functionals' energies are single points on those structures, with hybrids only where the slab has a gap. A lower pose or path may exist, and only a few sorts of first reaction were searched. This method's transition states missed our check against measurements: r²SCAN+rVV10 put 18 of 19, mostly of small molecules on silicon and metals, lower against the gas than experiments do, and was off by 0.38 eV on average (76% of their mean size, or 3.7 decades in a rate at 250 °C), and rev-vdW-DF2 by 0.30 eV (59%). A second check judged r²SCAN+rVV10's mean errors by pass marks that we fixed beforehand. Its measurements are mostly of small molecules, and its desorptions mostly of weakly bound ones, near 200 K. The 55 free-energy barriers to desorption from metals were 22% off, mostly too high, which passes, but is no better than guessing one value for all (rev-vdW-DF2 was 30% off, mostly too low, and misses). Without Au and Ag r²SCAN+rVV10's error is 32%, which would miss. The 31 on bare oxides and graphite were 18% off, which passes (rev-vdW-DF2 was 29% off, and misses). The 20 prefactors of desorption were 1.5 decades off, mostly too high, which only just passes, but is no better than guessing one value for all. The 16 free-energy barriers to a first reaction on metals were 26% off, mostly too low, which misses (rev-vdW-DF2 was 26% off, mostly too low, and misses). The 14 free-energy barriers to a layer's decomposition on metals were 51% off, mostly too high, which misses, and is no better than guessing one value for all (rev-vdW-DF2 was 50% off, and misses). The worst was four times too high, in a perfect layer that left its fragments no free site, and 3 more layers gave no value. The 10 chances that a precursor reacts at a collision were 4.2 decades off, too high in 8, which misses, and is no better than guessing one value for all (rev-vdW-DF2 was 4.0 decades off, too high in 8, and misses). About half of those references are our estimates from the dose that saturates a face, whereas the calculation is for its best site. The 12 chances that H₂ or CH₄ reacts at a collision with a metal were 1.6 decades off, too high in 12, which passes (rev-vdW-DF2 was 1.0 decades off, too high in 10, and passes). The 43 full layers' densities were 27% off, which misses. On metals the outcome was right for 42 of 43 molecules that react on heating, and 18 of 27 that leave whole, which misses. Another 5 of its slowest cases hadn't ended. No rate was checked for a precursor of Mo, Ru or Hf, on a native oxide, or for any precursor on a layer. These are calculated steps on ideal slabs, and no forecast of whether or where a film grows, even where the methods agree. A rule that we built on such steps called 22 of 50 published cases of selective deposition rightly (44%), where always saying “no selectivity” gets 25."], "members": [{"member": "AcOH [acetic acid]", "note": "Its binding on TiN(100) has these doubts. The program warned of the electronic state or energy of the bound molecule (density in vacuum).", "r²SCAN+rVV10": -0.11, "rev-vdW-DF2": 0.0, "optB88-vdW": 0.07}, {"member": "BuPO₃H₂ [butylphosphonic acid]", "note": "Its binding on TiN(100) has these doubts. The bound molecule's P has become five-fold, by a covalent bond to the face's N. The binding includes that addition, and no barrier to it was searched for.", "r²SCAN+rVV10": -0.17, "rev-vdW-DF2": 0.06, "optB88-vdW": 0.15}, {"member": "BuSH [butanethiol]", "r²SCAN+rVV10": -0.12, "rev-vdW-DF2": -0.03, "optB88-vdW": 0.07}, {"member": "EtOH [ethanol]", "r²SCAN+rVV10": 0.1, "rev-vdW-DF2": 0.2, "optB88-vdW": 0.25}, {"member": "Hacac [acetylacetone (enol)]", "r²SCAN+rVV10": -1.04, "rev-vdW-DF2": -0.64, "optB88-vdW": -0.62}, {"member": "Si(nPr)(OMe)₃ [trimethoxy(propyl)silane]", "note": "Its binding on TiN(100) has these doubts. The bound molecule comes within 2.8 Å of its periodic image, so its energy includes that contact.", "r²SCAN+rVV10": -0.89, "rev-vdW-DF2": -0.57, "optB88-vdW": -0.43}, {"member": "SiMe₂(NMe₂)₂ [bis(dimethylamino)dimethylsilane]", "r²SCAN+rVV10": -0.13, "rev-vdW-DF2": 0.06, "optB88-vdW": 0.05}, {"member": "SiMe₃(NMe₂) [(dimethylamino)trimethylsilane]", "r²SCAN+rVV10": -0.13, "rev-vdW-DF2": 0.08, "optB88-vdW": 0.14}, {"member": "aniline", "r²SCAN+rVV10": -0.22, "rev-vdW-DF2": -0.13, "optB88-vdW": -0.01}, {"member": "butanal", "r²SCAN+rVV10": -0.41, "rev-vdW-DF2": -0.06, "optB88-vdW": -0.03}, {"member": "hexyne [3-hexyne]", "r²SCAN+rVV10": -0.26, "rev-vdW-DF2": 0.08, "optB88-vdW": 0.06}, {"member": "pyridine", "r²SCAN+rVV10": -0.16, "rev-vdW-DF2": 0.21, "optB88-vdW": 0.24}], "agreement": {"margin": 0.05, "all methods": {"on_each_member's_sign": {"agree": 3, "disagree": 7, "too_close_to_tell": 2}, "on_each_pair's_order": {"agree": 41, "disagree": 4, "too_close_to_tell": 21}}, "rev-vdW-DF2 against r²SCAN+rVV10": {"on_each_member's_sign": {"agree": 5, "disagree": 5, "too_close_to_tell": 2}, "on_each_pair's_order": {"agree": 41, "disagree": 4, "too_close_to_tell": 21}, "mean_difference": 0.233, "mean_absolute_difference_as_percent_of_the_mean_size": 74.9, "mean_absolute_difference_in_changes_between_members_as_percent_of_their_mean_size": 41.0}, "optB88-vdW against r²SCAN+rVV10": {"on_each_member's_sign": {"agree": 3, "disagree": 6, "too_close_to_tell": 3}, "on_each_pair's_order": {"agree": 44, "disagree": 1, "too_close_to_tell": 21}, "mean_difference": 0.29, "mean_absolute_difference_as_percent_of_the_mean_size": 93.0, "mean_absolute_difference_in_changes_between_members_as_percent_of_their_mean_size": 37.5}}}]}